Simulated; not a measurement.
{"material": "amorphous Pr₀.₆Zr₀.₄O₁.₀₃N₀.₄₄ on 4H-SiC", "family": "amorphous insulators on GaN and silicon carbide", "design": {"channel": "4H-SiC", "host": "Pr", "guest": "Zr", "share": 0.4, "nitrogen": 0.3}, "what": "one periodic stack of partly crystallised Pr₀.₆Zr₀.₄O₁.₀₃N₀.₄₄ and 4H-SiC(0001), with two interfaces", "formula": "Pr22Zr15C120H24N20O45Si120", "method": "Quenched from the melt with the learned potential PET-MAD, and partly relaxed in r²SCAN (our DFT code) with the channel's inner planes held. The barriers use this stack's line-up, HSE06 edges for the channel, and dielectric-dependent PBE0 edges for the vibrating glass. The channel is two mirrored halves, whose backs are capped with hydrogen and face each other across a gap.", "check_against_measurements": {"summary": "Barriers for holes were compared with 18 photoemission values from three groups, mostly of simple oxides on GaN. A change of insulator within one group's values was 0.63 eV off, against 1.03 eV for predicting no change, but among the metal oxides alone it was hardly better than predicting no change. Barriers for electrons failed the same check (1.6 eV off, no better than no change), and oxynitrides, the interface's own dipole and the other properties are unchecked.", "properties": {"barrier for holes": {"bar": "missed, with an error in a change of 0.63 eV, where 0.5 was allowed and predicting no change gives 1.03", "least_change_taken_as_resolved": "0.65 eV"}}, "failed": {"barrier for electrons": "an error in a change of 1.63 eV, against a bar of 0.50 and 1.60 for predicting no change"}}, "known_limit": "Against 12 measured cases on GaN and SiC, ten of this method's conduction edges were within about 0.8 eV, as often high as low. MgO's was about 3 eV too low, and that of an oxide of Al and Ti 1.5 eV too high. So a change in the barrier for electrons between insulators was no better than predicting none. Where our DFT code holds a lanthanide's 4f shell in the core, it uses pslibrary's PAW files with an added f projector. That projector was set by agreement with VASP, so a repeat in VASP isn't wholly independent.", "caveats": ["The learned potential treated Pr as La. DFT has Pr with its 4f shell in the core, so the edges leave out any 4f levels.", "By our own rule, a cell is partly crystallised if its cations' strongest Bragg peak is over half a perfect crystal's. Glassy ones have 0.15 to 0.4 of it, and some lie between.", "The hybrid's gaps of these glasses can miss those of real films by about 2 eV either way. Silica's is 9.9 eV against a measured 8.9 (Afanas'ev and Stesmans, 2000), and MgO's barriers on GaN are 2.3 eV for holes and 0.1 for electrons, against a measured 1.2 and 2.8 (Supardan and colleagues, 2019)."], "quench_ps": 13.8, "partly_crystallised": true, "strongest_bragg_peak_of_the_cations": 0.597, "barriers_ev": {"electrons": 0.202, "holes": 0.378}, "r2scan_gap_at_one_k_point_ev": 0.785, "largest_force_left_ev_angstrom": 0.524, "structure_from_learned_potential": {"lattice_angstrom": [[9.228, 5.328, 0.0], [-9.228, 5.328, 0.0], [0.0, 0.0, 45.438]], "sites_fractional": [["Si", 0.0026, 0.5008, 0.6046], ["Si", 0.1646, 0.8282, 0.6068], ["Si", 0.0091, 0.0056, 0.6054], ["Si", 0.1674, 0.3348, 0.5995], ["Si", 0.3313, 0.6649, 0.6026], ["Si", 0.3332, 0.1659, 0.5958], ["Si", 0.4978, 0.5005, 0.6029], ["Si", 0.6652, 0.8328, 0.6049], ["Si", 0.5039, 0.0086, 0.6054], ["Si", 0.6708, 0.3378, 0.6037], ["Si", 0.8293, 0.6689, 0.6056], ["Si", 0.833, 0.1687, 0.606], ["C", 0.1663, 0.6663, 0.5894], ["C", 0.3317, 0.9977, 0.5901], ["C", 0.1684, 0.1691, 0.5876], ["C", 0.3344, 0.5011, 0.588], ["C", 0.5003, 0.8368, 0.5907], ["C", 0.5012, 0.3344, 0.5896], ["C", 0.6646, 0.6672, 0.5896], ["C", 0.8356, 0.001, 0.5917], ["C", 0.6692, 0.1705, 0.5896], ["C", 0.8358, 0.5045, 0.5904], ["C", 0.0, 0.8337, 0.5912], ["C", 0.9981, 0.3327, 0.5895], ["Si", 0.1659, 0.6667, 0.5482], ["Si", 0.3327, 0.9984, 0.5476], ["Si", 0.1661, 0.1666, 0.5463], ["Si", 0.3334, 0.5005, 0.547], ["Si", 0.5006, 0.8345, 0.5486], ["Si", 0.501, 0.334, 0.5471], ["Si", 0.6668, 0.6675, 0.5481], ["Si", 0.8333, 0.9997, 0.5491], ["Si", 0.6677, 0.1672, 0.5483], ["Si", 0.8345, 0.5013, 0.5485], ["Si", 0.9994, 0.8326, 0.5491], ["Si", 0.9992, 0.3332, 0.5478], ["C", 0.1667, 0.5, 0.534], ["C", 0.3333, 0.8333, 0.534], ["C", 0.1667, 1.0, 0.534], ["C", 0.3333, 0.3333, 0.534], ["C", 0.5, 0.6667, 0.534], ["C", 0.5, 0.1667, 0.534], ["C", 0.6667, 0.5, 0.534], ["C", 0.8333, 0.8333, 0.534], ["C", 0.6667, 1.0, 0.534], ["C", 0.8333, 0.3333, 0.534], ["C", 0.0, 0.6667, 0.534], ["C", 0.0, 0.1667, 0.534], ["Si", 0.1667, 0.5, 0.4923], ["Si", 0.3333, 0.8333, 0.4923], ["Si", 0.1667, 1.0, 0.4923], ["Si", 0.3333, 0.3333, 0.4923], ["Si", 0.5, 0.6667, 0.4923], ["Si", 0.5, 0.1667, 0.4923], ["Si", 0.6667, 0.5, 0.4923], ["Si", 0.8333, 0.8333, 0.4923], ["Si", 0.6667, 1.0, 0.4923], ["Si", 0.8333, 0.3333, 0.4923], ["Si", 0.0, 0.6667, 0.4923], ["Si", 0.0, 0.1667, 0.4923], ["C", 0.1667, 0.6667, 0.4784], ["C", 0.3333, 0.0, 0.4784], ["C", 0.1667, 0.1667, 0.4784], ["C", 0.3333, 0.5, 0.4784], ["C", 0.5, 0.8333, 0.4784], ["C", 0.5, 0.3333, 0.4784], ["C", 0.6667, 0.6667, 0.4784], ["C", 0.8333, 0.0, 0.4784], ["C", 0.6667, 0.1667, 0.4784], ["C", 0.8333, 0.5, 0.4784], ["C", 0.0, 0.8333, 0.4784], ["C", 0.0, 0.3333, 0.4784], ["Si", 0.1667, 0.6667, 0.4369], ["Si", 0.3333, 0.0, 0.4369], ["Si", 0.1667, 0.1667, 0.4369], ["Si", 0.3333, 0.5, 0.4369], ["Si", 0.5, 0.8333, 0.4369], ["Si", 0.5, 0.3333, 0.4369], ["Si", 0.6667, 0.6667, 0.4369], ["Si", 0.8333, 0.0, 0.4369], ["Si", 0.6667, 0.1667, 0.4369], ["Si", 0.8333, 0.5, 0.4369], ["Si", 0.0, 0.8333, 0.4369], ["Si", 0.0, 0.3333, 0.4369], ["C", 1.0, 0.5, 0.4231], ["C", 0.1667, 0.8333, 0.4231], ["C", 0.0, 0.0, 0.4231], ["C", 0.1667, 0.3333, 0.4231], ["C", 0.3333, 0.6667, 0.4231], ["C", 0.3333, 0.1667, 0.4231], ["C", 0.5, 0.5, 0.4231], ["C", 0.6667, 0.8333, 0.4231], ["C", 0.5, 1.0, 0.4231], ["C", 0.6667, 0.3333, 0.4231], ["C", 0.8333, 0.6667, 0.4231], ["C", 0.8333, 0.1667, 0.4231], ["Si", 1.0, 0.5, 0.3815], ["Si", 0.1667, 0.8333, 0.3815], ["Si", 0.0, 0.0, 0.3815], ["Si", 0.1667, 0.3333, 0.3815], ["Si", 0.3333, 0.6667, 0.3815], ["Si", 0.3333, 0.1667, 0.3815], ["Si", 0.5, 0.5, 0.3815], ["Si", 0.6667, 0.8333, 0.3815], ["Si", 0.5, 1.0, 0.3815], ["Si", 0.6667, 0.3333, 0.3815], ["Si", 0.8333, 0.6667, 0.3815], ["Si", 0.8333, 0.1667, 0.3815], ["C", 0.1667, 0.6667, 0.3676], ["C", 0.3333, 0.0, 0.3676], ["C", 0.1667, 0.1667, 0.3676], ["C", 0.3333, 0.5, 0.3676], ["C", 0.5, 0.8333, 0.3676], ["C", 0.5, 0.3333, 0.3676], ["C", 0.6667, 0.6667, 0.3676], ["C", 0.8333, 0.0, 0.3676], ["C", 0.6667, 0.1667, 0.3676], ["C", 0.8333, 0.5, 0.3676], ["C", 0.0, 0.8333, 0.3676], ["C", 0.0, 0.3333, 0.3676], ["H", 0.1667, 0.6667, 0.344], ["H", 0.3333, 0.0, 0.344], ["H", 0.1667, 0.1667, 0.344], ["H", 0.3333, 0.5, 0.344], ["H", 0.5, 0.8333, 0.344], ["H", 0.5, 0.3333, 0.344], ["H", 0.6667, 0.6667, 0.344], ["H", 0.8333, 0.0, 0.344], ["H", 0.6667, 0.1667, 0.344], ["H", 0.8333, 0.5, 0.344], ["H", 0.0, 0.8333, 0.344], ["H", 0.0, 0.3333, 0.344], ["Si", 0.9994, 0.4954, 0.9986], ["Si", 0.1717, 0.8354, 0.9978], ["Si", 0.0039, 0.999, 0.9988], ["Si", 0.1623, 0.3263, 0.0008], ["Si", 0.3346, 0.666, 0.0006], ["Si", 0.3344, 0.1666, 0.0004], ["Si", 0.4989, 0.4972, 0.9993], ["Si", 0.6651, 0.8338, 0.9995], ["Si", 0.5034, 0.002, 0.9999], ["Si", 0.6691, 0.3319, 0.9963], ["Si", 0.8348, 0.6656, 0.9964], ["Si", 0.8336, 0.1653, 0.0002], ["C", 0.1661, 0.6653, 0.013], ["C", 0.335, 0.0001, 0.0136], ["C", 0.1672, 0.1636, 0.0146], ["C", 0.3325, 0.4967, 0.0136], ["C", 0.5003, 0.8335, 0.0144], ["C", 0.5028, 0.3333, 0.0131], ["C", 0.6666, 0.6654, 0.0125], ["C", 0.8352, 0.9979, 0.0136], ["C", 0.6682, 0.1682, 0.0136], ["C", 0.8337, 0.4989, 0.0121], ["C", 0.0017, 0.8315, 0.0125], ["C", 0.9994, 0.3322, 0.0143], ["Si", 0.166, 0.6665, 0.0548], ["Si", 0.3332, 0.9997, 0.0551], ["Si", 0.1666, 0.1657, 0.0555], ["Si", 0.3334, 0.4994, 0.0552], ["Si", 0.5002, 0.8335, 0.0554], ["Si", 0.5011, 0.3336, 0.0548], ["Si", 0.667, 0.6664, 0.0546], ["Si", 0.8337, 0.0001, 0.0551], ["Si", 0.6674, 0.1676, 0.055], ["Si", 0.8332, 0.4998, 0.0542], ["Si", 0.0001, 0.8326, 0.0543], ["Si", 0.9992, 0.3331, 0.0555], ["C", 0.1667, 0.5, 0.0691], ["C", 0.3333, 0.8333, 0.0691], ["C", 0.1667, 1.0, 0.0691], ["C", 0.3333, 0.3333, 0.0691], ["C", 0.5, 0.6667, 0.0691], ["C", 0.5, 0.1667, 0.0691], ["C", 0.6667, 0.5, 0.0691], ["C", 0.8333, 0.8333, 0.0691], ["C", 0.6667, 1.0, 0.0691], ["C", 0.8333, 0.3333, 0.0691], ["C", 0.0, 0.6667, 0.0691], ["C", 0.0, 0.1667, 0.0691], ["Si", 0.1667, 0.5, 0.1108], ["Si", 0.3333, 0.8333, 0.1108], ["Si", 0.1667, 1.0, 0.1108], ["Si", 0.3333, 0.3333, 0.1108], ["Si", 0.5, 0.6667, 0.1108], ["Si", 0.5, 0.1667, 0.1108], ["Si", 0.6667, 0.5, 0.1108], ["Si", 0.8333, 0.8333, 0.1108], ["Si", 0.6667, 1.0, 0.1108], ["Si", 0.8333, 0.3333, 0.1108], ["Si", 0.0, 0.6667, 0.1108], ["Si", 0.0, 0.1667, 0.1108], ["C", 0.1667, 0.6667, 0.1247], ["C", 0.3333, 0.0, 0.1247], ["C", 0.1667, 0.1667, 0.1247], ["C", 0.3333, 0.5, 0.1247], ["C", 0.5, 0.8333, 0.1247], ["C", 0.5, 0.3333, 0.1247], ["C", 0.6667, 0.6667, 0.1247], ["C", 0.8333, 0.0, 0.1247], ["C", 0.6667, 0.1667, 0.1247], ["C", 0.8333, 0.5, 0.1247], ["C", 0.0, 0.8333, 0.1247], ["C", 0.0, 0.3333, 0.1247], ["Si", 0.1667, 0.6667, 0.1663], ["Si", 0.3333, 0.0, 0.1663], ["Si", 0.1667, 0.1667, 0.1663], ["Si", 0.3333, 0.5, 0.1663], ["Si", 0.5, 0.8333, 0.1663], ["Si", 0.5, 0.3333, 0.1663], ["Si", 0.6667, 0.6667, 0.1663], ["Si", 0.8333, 0.0, 0.1663], ["Si", 0.6667, 0.1667, 0.1663], ["Si", 0.8333, 0.5, 0.1663], ["Si", 0.0, 0.8333, 0.1663], ["Si", 0.0, 0.3333, 0.1663], ["C", 1.0, 0.5, 0.18], ["C", 0.1667, 0.8333, 0.18], ["C", 0.0, 0.0, 0.18], ["C", 0.1667, 0.3333, 0.18], ["C", 0.3333, 0.6667, 0.18], ["C", 0.3333, 0.1667, 0.18], ["C", 0.5, 0.5, 0.18], ["C", 0.6667, 0.8333, 0.18], ["C", 0.5, 1.0, 0.18], ["C", 0.6667, 0.3333, 0.18], ["C", 0.8333, 0.6667, 0.18], ["C", 0.8333, 0.1667, 0.18], ["Si", 1.0, 0.5, 0.2217], ["Si", 0.1667, 0.8333, 0.2217], ["Si", 0.0, 0.0, 0.2217], ["Si", 0.1667, 0.3333, 0.2217], ["Si", 0.3333, 0.6667, 0.2217], ["Si", 0.3333, 0.1667, 0.2217], ["Si", 0.5, 0.5, 0.2217], ["Si", 0.6667, 0.8333, 0.2217], ["Si", 0.5, 1.0, 0.2217], ["Si", 0.6667, 0.3333, 0.2217], ["Si", 0.8333, 0.6667, 0.2217], ["Si", 0.8333, 0.1667, 0.2217], ["C", 0.1667, 0.6667, 0.2355], ["C", 0.3333, 0.0, 0.2355], ["C", 0.1667, 0.1667, 0.2355], ["C", 0.3333, 0.5, 0.2355], ["C", 0.5, 0.8333, 0.2355], ["C", 0.5, 0.3333, 0.2355], ["C", 0.6667, 0.6667, 0.2355], ["C", 0.8333, 0.0, 0.2355], ["C", 0.6667, 0.1667, 0.2355], ["C", 0.8333, 0.5, 0.2355], ["C", 0.0, 0.8333, 0.2355], ["C", 0.0, 0.3333, 0.2355], ["H", 0.1667, 0.6667, 0.2591], ["H", 0.3333, 0.0, 0.2591], ["H", 0.1667, 0.1667, 0.2591], ["H", 0.3333, 0.5, 0.2591], ["H", 0.5, 0.8333, 0.2591], ["H", 0.5, 0.3333, 0.2591], ["H", 0.6667, 0.6667, 0.2591], ["H", 0.8333, 0.0, 0.2591], ["H", 0.6667, 0.1667, 0.2591], ["H", 0.8333, 0.5, 0.2591], ["H", 0.0, 0.8333, 0.2591], ["H", 0.0, 0.3333, 0.2591], ["Pr", 0.4892, 0.304, 0.7986], ["N", 0.8304, 0.1779, 0.6437], ["O", 0.211, 0.4393, 0.7575], ["Zr", 0.6747, 0.6911, 0.8057], ["O", 0.3062, 0.2928, 0.9081], ["O", 0.2664, 0.8811, 0.702], ["Zr", 0.8502, 0.0204, 0.9437], ["Pr", 0.9588, 0.3429, 0.737], ["O", 0.684, 0.5861, 0.7637], ["Pr", 0.1825, 0.421, 0.668], ["O", 0.8978, 0.4705, 0.8733], ["O", 0.5087, 0.3027, 0.8517], ["O", 0.4945, 0.4926, 0.9622], ["O", 0.9004, 0.1601, 0.907], ["N", 0.3007, 0.1549, 0.6979], ["O", 0.5761, 0.7758, 0.7702], ["O", 0.1231, 0.5504, 0.702], ["O", 0.9256, 0.9991, 0.8445], ["O", 0.2117, 0.9874, 0.7538], ["O", 0.1081, 0.7236, 0.7972], ["Pr", 0.4151, 0.845, 0.9297], ["O", 0.2181, 0.4458, 0.8722], ["O", 0.6716, 0.3496, 0.6395], ["O", 0.3396, 0.6659, 0.965], ["O", 0.446, 0.9346, 0.7555], ["Pr", 0.9545, 0.614, 0.6772], ["Zr", 0.6771, 0.2015, 0.6657], ["Pr", 0.7886, 0.2984, 0.8286], ["O", 0.03, 0.7763, 0.9009], ["Pr", 0.4717, 0.5654, 0.7406], ["Zr", 0.6416, 0.9524, 0.7391], ["Zr", 0.6656, 0.6814, 0.9364], ["N", 0.6611, 0.3229, 0.9585], ["O", 0.8075, 0.6649, 0.6416], ["Pr", 0.8286, 0.6585, 0.8718], ["N", 0.7592, 0.5639, 0.8226], ["Pr", 0.1684, 0.629, 0.8625], ["N", 0.8572, 0.0769, 0.7523], ["Pr", 0.2476, 0.4694, 0.9307], ["O", 0.0005, 0.4887, 0.9622], ["O", 0.4086, 0.8789, 0.8655], ["Pr", 0.8578, 0.8101, 0.7373], ["O", 0.0107, 0.4946, 0.6402], ["Pr", 0.7819, 0.3025, 0.9117], ["N", 0.5089, 0.031, 0.6424], ["Pr", 0.0923, 0.1947, 0.8682], ["Zr", 0.7036, 0.4307, 0.735], ["O", 0.183, 0.6408, 0.9131], ["N", 0.6653, 0.8416, 0.9618], ["O", 0.4859, 0.6526, 0.9097], ["N", 0.0095, 0.009, 0.9612], ["Pr", 0.4471, 0.8638, 0.8069], ["Pr", 0.1779, 0.0228, 0.9245], ["Zr", 0.4039, 0.0838, 0.7256], ["Pr", 0.1448, 0.9676, 0.8103], ["O", 0.2164, 0.0456, 0.8657], ["O", 0.5089, 0.0052, 0.9647], ["Pr", 0.8713, 0.0163, 0.6737], ["Zr", 0.2144, 0.4104, 0.8019], ["N", 0.1818, 0.8402, 0.9596], ["O", 0.3344, 0.1738, 0.9644], ["N", 0.2092, 0.2082, 0.7969], ["O", 0.5838, 0.068, 0.7052], ["O", 0.6581, 0.821, 0.6415], ["O", 0.4473, 0.1276, 0.9109], ["N", 0.8359, 0.6637, 0.9585], ["Zr", 0.8936, 0.6056, 0.7863], ["O", 0.9885, 0.8804, 0.6936], ["N", 0.7881, 0.3816, 0.774], ["O", 0.1445, 0.3109, 0.9659], ["N", 0.6542, 0.8239, 0.7069], ["O", 0.4529, 0.5009, 0.8037], ["O", 0.7905, 0.3597, 0.7018], ["Zr", 0.1732, 0.9843, 0.6705], ["N", 0.1738, 0.8233, 0.6437], ["Zr", 0.0246, 0.6698, 0.939], ["O", 0.2867, 0.6165, 0.8201], ["Pr", 0.6982, 0.947, 0.8678], ["O", 0.7962, 0.856, 0.9094], ["N", 0.9413, 0.636, 0.7396], ["Zr", 0.6103, 0.6389, 0.6702], ["O", 0.4147, 0.5572, 0.6911], ["O", 0.666, 0.1596, 0.8717], ["O", 0.4893, 0.4945, 0.6385], ["Pr", 0.4573, 0.4861, 0.8693], ["Pr", 0.1784, 0.1828, 0.7393], ["O", 0.6383, 0.4955, 0.9061], ["Zr", 0.8896, 0.0624, 0.8006], ["N", 0.0009, 0.2884, 0.8188], ["Pr", 0.408, 0.8279, 0.6718], ["N", 0.8865, 0.8468, 0.7907], ["O", 0.3259, 0.6432, 0.6379], ["O", 0.0443, 0.2353, 0.7016], ["N", 0.0566, 0.0444, 0.6412], ["N", 0.4865, 0.2958, 0.7448], ["Pr", 0.189, 0.7385, 0.744], ["O", 0.6952, 0.5741, 0.7022], ["Zr", 0.4956, 0.3153, 0.936], ["Zr", 0.4291, 0.0941, 0.8651], ["O", 0.4033, 0.0566, 0.8179], ["O", 0.6386, 0.7174, 0.8494], ["N", 0.6983, 0.0215, 0.8171]]}, "structure_after_r2scan": {"lattice_angstrom": [[9.228, 5.328, 0.0], [-9.228, 5.328, 0.0], [0.0, 0.0, 45.438]], "sites_fractional": [["Si", 0.0017, 0.5047, 0.6055], ["Si", 0.1651, 0.8305, 0.6072], ["Si", 0.0057, 0.0048, 0.6059], ["Si", 0.1667, 0.3342, 0.5946], ["Si", 0.3304, 0.666, 0.6035], ["Si", 0.3352, 0.1667, 0.5959], ["Si", 0.4994, 0.5004, 0.6032], ["Si", 0.665, 0.8324, 0.6053], ["Si", 0.5036, 0.0083, 0.6058], ["Si", 0.6704, 0.338, 0.6039], ["Si", 0.8293, 0.6687, 0.606], ["Si", 0.8306, 0.1675, 0.607], ["C", 0.1659, 0.6673, 0.5898], ["C", 0.332, 0.9984, 0.5902], ["C", 0.1683, 0.1679, 0.5878], ["C", 0.3341, 0.501, 0.5885], ["C", 0.4997, 0.836, 0.5911], ["C", 0.5016, 0.335, 0.5894], ["C", 0.6645, 0.6672, 0.5898], ["C", 0.8342, 0.0015, 0.5919], ["C", 0.6691, 0.1709, 0.5898], ["C", 0.8353, 0.5044, 0.5906], ["C", 0.9998, 0.8346, 0.5915], ["C", 0.9984, 0.3338, 0.5908], ["Si", 0.1657, 0.6673, 0.5486], ["Si", 0.333, 0.9987, 0.5478], ["Si", 0.1663, 0.1658, 0.5459], ["Si", 0.334, 0.5012, 0.5467], ["Si", 0.5004, 0.8346, 0.5489], ["Si", 0.5013, 0.3339, 0.5471], ["Si", 0.667, 0.6675, 0.5484], ["Si", 0.8325, 0.9992, 0.5493], ["Si", 0.6674, 0.1667, 0.5486], ["Si", 0.8346, 0.5016, 0.5488], ["Si", 0.999, 0.8325, 0.5494], ["Si", 0.9987, 0.3335, 0.5476], ["C", 0.1667, 0.5, 0.534], ["C", 0.3333, 0.8333, 0.534], ["C", 0.1667, 1.0, 0.534], ["C", 0.3333, 0.3333, 0.534], ["C", 0.5, 0.6667, 0.534], ["C", 0.5, 0.1667, 0.534], ["C", 0.6667, 0.5, 0.534], ["C", 0.8333, 0.8333, 0.534], ["C", 0.6667, 1.0, 0.534], ["C", 0.8333, 0.3333, 0.534], ["C", 0.0, 0.6667, 0.534], ["C", 0.0, 0.1667, 0.534], ["Si", 0.1667, 0.5, 0.4923], ["Si", 0.3333, 0.8333, 0.4923], ["Si", 0.1667, 1.0, 0.4923], ["Si", 0.3333, 0.3333, 0.4923], ["Si", 0.5, 0.6667, 0.4923], ["Si", 0.5, 0.1667, 0.4923], ["Si", 0.6667, 0.5, 0.4923], ["Si", 0.8333, 0.8333, 0.4923], ["Si", 0.6667, 1.0, 0.4923], ["Si", 0.8333, 0.3333, 0.4923], ["Si", 0.0, 0.6667, 0.4923], ["Si", 0.0, 0.1667, 0.4923], ["C", 0.1667, 0.6667, 0.4784], ["C", 0.3333, 0.0, 0.4784], ["C", 0.1667, 0.1667, 0.4784], ["C", 0.3333, 0.5, 0.4784], ["C", 0.5, 0.8333, 0.4784], ["C", 0.5, 0.3333, 0.4784], ["C", 0.6667, 0.6667, 0.4784], ["C", 0.8333, 0.0, 0.4784], ["C", 0.6667, 0.1667, 0.4784], ["C", 0.8333, 0.5, 0.4784], ["C", 0.0, 0.8333, 0.4784], ["C", 0.0, 0.3333, 0.4784], ["Si", 0.1667, 0.6667, 0.4369], ["Si", 0.3333, 0.0, 0.4369], ["Si", 0.1667, 0.1667, 0.4369], ["Si", 0.3333, 0.5, 0.4369], ["Si", 0.5, 0.8333, 0.4369], ["Si", 0.5, 0.3333, 0.4369], ["Si", 0.6667, 0.6667, 0.4369], ["Si", 0.8333, 0.0, 0.4369], ["Si", 0.6667, 0.1667, 0.4369], ["Si", 0.8333, 0.5, 0.4369], ["Si", 0.0, 0.8333, 0.4369], ["Si", 0.0, 0.3333, 0.4369], ["C", 1.0, 0.5, 0.4231], ["C", 0.1667, 0.8333, 0.4231], ["C", 0.0, 0.0, 0.4231], ["C", 0.1667, 0.3333, 0.4231], ["C", 0.3333, 0.6667, 0.4231], ["C", 0.3333, 0.1667, 0.4231], ["C", 0.5, 0.5, 0.4231], ["C", 0.6667, 0.8333, 0.4231], ["C", 0.5, 1.0, 0.4231], ["C", 0.6667, 0.3333, 0.4231], ["C", 0.8333, 0.6667, 0.4231], ["C", 0.8333, 0.1667, 0.4231], ["Si", 1.0, 0.5, 0.3815], ["Si", 0.1667, 0.8333, 0.3815], ["Si", 0.0, 0.0, 0.3815], ["Si", 0.1667, 0.3333, 0.3815], ["Si", 0.3333, 0.6667, 0.3815], ["Si", 0.3333, 0.1667, 0.3815], ["Si", 0.5, 0.5, 0.3815], ["Si", 0.6667, 0.8333, 0.3815], ["Si", 0.5, 1.0, 0.3815], ["Si", 0.6667, 0.3333, 0.3815], ["Si", 0.8333, 0.6667, 0.3815], ["Si", 0.8333, 0.1667, 0.3815], ["C", 0.1667, 0.6667, 0.3676], ["C", 0.3333, 0.0, 0.3676], ["C", 0.1667, 0.1667, 0.3676], ["C", 0.3333, 0.5, 0.3676], ["C", 0.5, 0.8333, 0.3676], ["C", 0.5, 0.3333, 0.3676], ["C", 0.6667, 0.6667, 0.3676], ["C", 0.8333, 0.0, 0.3676], ["C", 0.6667, 0.1667, 0.3676], ["C", 0.8333, 0.5, 0.3676], ["C", 0.0, 0.8333, 0.3676], ["C", 0.0, 0.3333, 0.3676], ["H", 0.1667, 0.6667, 0.344], ["H", 0.3333, 0.0, 0.344], ["H", 0.1667, 0.1667, 0.344], ["H", 0.3333, 0.5, 0.344], ["H", 0.5, 0.8333, 0.344], ["H", 0.5, 0.3333, 0.344], ["H", 0.6667, 0.6667, 0.344], ["H", 0.8333, 0.0, 0.344], ["H", 0.6667, 0.1667, 0.344], ["H", 0.8333, 0.5, 0.344], ["H", 0.0, 0.8333, 0.344], ["H", 0.0, 0.3333, 0.344], ["Si", 0.9975, 0.4961, 0.9988], ["Si", 0.1701, 0.8338, 0.9977], ["Si", 0.0046, 0.9999, 0.9979], ["Si", 0.1623, 0.3262, 0.001], ["Si", 0.3316, 0.6631, 0.0002], ["Si", 0.3323, 0.1654, 0.0002], ["Si", 0.4962, 0.4952, 0.9993], ["Si", 0.6606, 0.8299, 0.9986], ["Si", 0.5002, 0.9976, 0.9988], ["Si", 0.6663, 0.3327, 0.9955], ["Si", 0.8337, 0.6647, 0.9963], ["Si", 0.8325, 0.1666, 0.0084], ["C", 0.1648, 0.6641, 0.0129], ["C", 0.3346, 0.9994, 0.0131], ["C", 0.166, 0.1632, 0.0145], ["C", 0.3312, 0.496, 0.0136], ["C", 0.498, 0.8313, 0.0139], ["C", 0.501, 0.332, 0.0128], ["C", 0.6654, 0.6645, 0.012], ["C", 0.8329, 0.9976, 0.0126], ["C", 0.6651, 0.1669, 0.013], ["C", 0.8317, 0.4975, 0.012], ["C", 0.0005, 0.8318, 0.012], ["C", 0.9992, 0.3333, 0.0149], ["Si", 0.1658, 0.6667, 0.0547], ["Si", 0.3328, 0.999, 0.0547], ["Si", 0.167, 0.1654, 0.0554], ["Si", 0.3335, 0.4991, 0.0551], ["Si", 0.4991, 0.8324, 0.0551], ["Si", 0.5008, 0.3337, 0.0546], ["Si", 0.6661, 0.6657, 0.0543], ["Si", 0.8334, 0.999, 0.0558], ["Si", 0.6657, 0.1674, 0.0557], ["Si", 0.8326, 0.5, 0.0541], ["Si", 0.0006, 0.8328, 0.0541], ["Si", 0.0002, 0.3344, 0.0565], ["C", 0.1667, 0.5, 0.0691], ["C", 0.3333, 0.8333, 0.0691], ["C", 0.1667, 1.0, 0.0691], ["C", 0.3333, 0.3333, 0.0691], ["C", 0.5, 0.6667, 0.0691], ["C", 0.5, 0.1667, 0.0691], ["C", 0.6667, 0.5, 0.0691], ["C", 0.8333, 0.8333, 0.0691], ["C", 0.6667, 1.0, 0.0691], ["C", 0.8333, 0.3333, 0.0691], ["C", 0.0, 0.6667, 0.0691], ["C", 0.0, 0.1667, 0.0691], ["Si", 0.1667, 0.5, 0.1108], ["Si", 0.3333, 0.8333, 0.1108], ["Si", 0.1667, 1.0, 0.1108], ["Si", 0.3333, 0.3333, 0.1108], ["Si", 0.5, 0.6667, 0.1108], ["Si", 0.5, 0.1667, 0.1108], ["Si", 0.6667, 0.5, 0.1108], ["Si", 0.8333, 0.8333, 0.1108], ["Si", 0.6667, 1.0, 0.1108], ["Si", 0.8333, 0.3333, 0.1108], ["Si", 0.0, 0.6667, 0.1108], ["Si", 0.0, 0.1667, 0.1108], ["C", 0.1667, 0.6667, 0.1247], ["C", 0.3333, 0.0, 0.1247], ["C", 0.1667, 0.1667, 0.1247], ["C", 0.3333, 0.5, 0.1247], ["C", 0.5, 0.8333, 0.1247], ["C", 0.5, 0.3333, 0.1247], ["C", 0.6667, 0.6667, 0.1247], ["C", 0.8333, 0.0, 0.1247], ["C", 0.6667, 0.1667, 0.1247], ["C", 0.8333, 0.5, 0.1247], ["C", 0.0, 0.8333, 0.1247], ["C", 0.0, 0.3333, 0.1247], ["Si", 0.1667, 0.6667, 0.1663], ["Si", 0.3333, 0.0, 0.1663], ["Si", 0.1667, 0.1667, 0.1663], ["Si", 0.3333, 0.5, 0.1663], ["Si", 0.5, 0.8333, 0.1663], ["Si", 0.5, 0.3333, 0.1663], ["Si", 0.6667, 0.6667, 0.1663], ["Si", 0.8333, 0.0, 0.1663], ["Si", 0.6667, 0.1667, 0.1663], ["Si", 0.8333, 0.5, 0.1663], ["Si", 0.0, 0.8333, 0.1663], ["Si", 0.0, 0.3333, 0.1663], ["C", 1.0, 0.5, 0.18], ["C", 0.1667, 0.8333, 0.18], ["C", 0.0, 0.0, 0.18], ["C", 0.1667, 0.3333, 0.18], ["C", 0.3333, 0.6667, 0.18], ["C", 0.3333, 0.1667, 0.18], ["C", 0.5, 0.5, 0.18], ["C", 0.6667, 0.8333, 0.18], ["C", 0.5, 1.0, 0.18], ["C", 0.6667, 0.3333, 0.18], ["C", 0.8333, 0.6667, 0.18], ["C", 0.8333, 0.1667, 0.18], ["Si", 1.0, 0.5, 0.2217], ["Si", 0.1667, 0.8333, 0.2217], ["Si", 0.0, 0.0, 0.2217], ["Si", 0.1667, 0.3333, 0.2217], ["Si", 0.3333, 0.6667, 0.2217], ["Si", 0.3333, 0.1667, 0.2217], ["Si", 0.5, 0.5, 0.2217], ["Si", 0.6667, 0.8333, 0.2217], ["Si", 0.5, 1.0, 0.2217], ["Si", 0.6667, 0.3333, 0.2217], ["Si", 0.8333, 0.6667, 0.2217], ["Si", 0.8333, 0.1667, 0.2217], ["C", 0.1667, 0.6667, 0.2355], ["C", 0.3333, 0.0, 0.2355], ["C", 0.1667, 0.1667, 0.2355], ["C", 0.3333, 0.5, 0.2355], ["C", 0.5, 0.8333, 0.2355], ["C", 0.5, 0.3333, 0.2355], ["C", 0.6667, 0.6667, 0.2355], ["C", 0.8333, 0.0, 0.2355], ["C", 0.6667, 0.1667, 0.2355], ["C", 0.8333, 0.5, 0.2355], ["C", 0.0, 0.8333, 0.2355], ["C", 0.0, 0.3333, 0.2355], ["H", 0.1667, 0.6667, 0.2591], ["H", 0.3333, 0.0, 0.2591], ["H", 0.1667, 0.1667, 0.2591], ["H", 0.3333, 0.5, 0.2591], ["H", 0.5, 0.8333, 0.2591], ["H", 0.5, 0.3333, 0.2591], ["H", 0.6667, 0.6667, 0.2591], ["H", 0.8333, 0.0, 0.2591], ["H", 0.6667, 0.1667, 0.2591], ["H", 0.8333, 0.5, 0.2591], ["H", 0.0, 0.8333, 0.2591], ["H", 0.0, 0.3333, 0.2591], ["Pr", 0.4861, 0.3204, 0.7996], ["N", 0.83, 0.1812, 0.6447], ["O", 0.2146, 0.4396, 0.7563], ["Zr", 0.66, 0.6973, 0.8057], ["O", 0.2853, 0.2874, 0.9082], ["O", 0.2518, 0.8755, 0.704], ["Zr", 0.8393, 0.9979, 0.9396], ["Pr", 0.9456, 0.338, 0.7427], ["O", 0.6665, 0.5865, 0.7638], ["Pr", 0.1576, 0.4297, 0.6708], ["O", 0.9026, 0.4826, 0.8696], ["O", 0.433, 0.2857, 0.8542], ["O", 0.4904, 0.4879, 0.9619], ["O", 0.8606, 0.152, 0.9089], ["N", 0.2866, 0.1451, 0.6985], ["O", 0.5752, 0.7837, 0.7708], ["O", 0.1155, 0.5595, 0.7046], ["O", 0.9309, 0.0294, 0.8451], ["O", 0.2014, 0.9862, 0.7559], ["O", 0.0677, 0.7092, 0.8086], ["Pr", 0.4078, 0.8332, 0.9286], ["O", 0.2175, 0.4452, 0.8558], ["O", 0.6676, 0.3478, 0.6397], ["O", 0.334, 0.658, 0.9645], ["O", 0.4341, 0.9282, 0.7553], ["Pr", 0.9344, 0.612, 0.6799], ["Zr", 0.6721, 0.202, 0.6663], ["Pr", 0.7868, 0.3067, 0.8247], ["O", 0.0255, 0.7731, 0.9018], ["Pr", 0.4628, 0.5699, 0.7401], ["Zr", 0.6325, 0.9524, 0.7382], ["Zr", 0.6571, 0.6649, 0.9363], ["N", 0.652, 0.3215, 0.9577], ["O", 0.8084, 0.6638, 0.6417], ["Pr", 0.8308, 0.6707, 0.8698], ["N", 0.7186, 0.5453, 0.8233], ["Pr", 0.1664, 0.6446, 0.8574], ["N", 0.8514, 0.0676, 0.7513], ["Pr", 0.2376, 0.4636, 0.9304], ["O", 0.997, 0.486, 0.9624], ["O", 0.4052, 0.8778, 0.8644], ["Pr", 0.8445, 0.8098, 0.7382], ["O", 0.0056, 0.4998, 0.6412], ["Pr", 0.7785, 0.3164, 0.9081], ["N", 0.5099, 0.0309, 0.6427], ["Pr", 0.149, 0.1987, 0.8622], ["Zr", 0.6868, 0.4272, 0.7366], ["O", 0.174, 0.6288, 0.9107], ["N", 0.6618, 0.8365, 0.9607], ["O", 0.4748, 0.6463, 0.9105], ["N", 0.0046, 0.0096, 0.9603], ["Pr", 0.4579, 0.8839, 0.8059], ["Pr", 0.1713, 0.0118, 0.9248], ["Zr", 0.3887, 0.0799, 0.7273], ["Pr", 0.1418, 0.9655, 0.8082], ["O", 0.1991, 0.005, 0.8637], ["O", 0.5128, 0.0012, 0.9637], ["Pr", 0.8669, 0.0204, 0.6749], ["Zr", 0.2069, 0.4237, 0.8027], ["N", 0.1793, 0.835, 0.9592], ["O", 0.3297, 0.1712, 0.9641], ["N", 0.1872, 0.21, 0.8033], ["O", 0.5726, 0.0692, 0.7059], ["O", 0.6608, 0.8227, 0.6419], ["O", 0.4304, 0.1183, 0.9104], ["N", 0.8334, 0.6604, 0.9583], ["Zr", 0.8741, 0.6119, 0.7885], ["O", 0.9725, 0.8709, 0.6937], ["N", 0.752, 0.3737, 0.7753], ["O", 0.136, 0.3117, 0.9665], ["N", 0.6379, 0.8195, 0.707], ["O", 0.4423, 0.5124, 0.8071], ["O", 0.7822, 0.3615, 0.7033], ["Zr", 0.1581, 0.9791, 0.6712], ["N", 0.1777, 0.83, 0.6442], ["Zr", 0.0219, 0.665, 0.9385], ["O", 0.2762, 0.6423, 0.8112], ["Pr", 0.7125, 0.9761, 0.8666], ["O", 0.7941, 0.8459, 0.9083], ["N", 0.9301, 0.6318, 0.7429], ["Zr", 0.5972, 0.6385, 0.6707], ["O", 0.4, 0.5508, 0.6906], ["O", 0.6517, 0.1749, 0.8695], ["O", 0.4872, 0.4914, 0.6384], ["Pr", 0.4628, 0.5112, 0.8662], ["Pr", 0.1746, 0.1922, 0.7391], ["O", 0.6396, 0.4998, 0.904], ["Zr", 0.8965, 0.0805, 0.7993], ["N", 0.9798, 0.3091, 0.8006], ["Pr", 0.3908, 0.8293, 0.6718], ["N", 0.8794, 0.8359, 0.7924], ["O", 0.3236, 0.6408, 0.6386], ["O", 0.0328, 0.236, 0.7031], ["N", 0.0525, 0.0496, 0.6416], ["N", 0.4635, 0.298, 0.7452], ["Pr", 0.1799, 0.7311, 0.745], ["O", 0.6906, 0.5792, 0.702], ["Zr", 0.4847, 0.3048, 0.935], ["Zr", 0.421, 0.0911, 0.8636], ["O", 0.4122, 0.0731, 0.8169], ["O", 0.643, 0.7409, 0.849], ["N", 0.7064, 0.0409, 0.8169]]}, "definitions": "The barrier for holes is the channel's valence edge less the insulator's, and that for electrons is the insulator's conduction edge less the channel's. By our own rule, the glass's valence edge passes over one filled level for every 20 anions, which in oxides usually puts it 0.2 to 0.7 eV under the highest, and with nitrogen can put it further. Its conduction edge passes over up to as many empty levels that are spread over fewer than ten atoms.", "run_times": ["r²SCAN and HSE06 on the channel's crystal in our DFT code (8 atoms): 8 s on 16 vCPUs (Intel Xeon).", "melt, quench and vibrations of the glass with PET-MAD, 6 runs (99 atoms): 1,447 to 1,537 s each on 4 vCPUs (AMD EPYC).", "r²SCAN relaxation of the glass in our DFT code, 6 runs (99 atoms): 322 to 1,583 s each on 16 vCPUs (Intel Xeon).", "levels of the glass in our DFT code, once with HSE06 and twice with dielectric-dependent PBE0, 6 runs (99 atoms): 261 to 982 s each on 16 vCPUs (AMD EPYC, Intel Xeon).", "melt and quench of the insulator on the channel with PET-MAD, 10 runs (270 atoms): 1,087 to 1,876 s each on 16 vCPUs (AMD EPYC).", "r²SCAN relaxation of the stack in our DFT code, 10 runs (366 atoms): 332 to 1,128 s each on 16 vCPUs (AMD EPYC, Intel Xeon)."]}